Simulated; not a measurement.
{"material": "amorphous Ge₃₇Sb₁₉Se₄₄", "family": "selector and phase-change alloys", "design": {"base": "Se", "second": "Sb", "second_percent": 19, "third": "Ge", "third_percent": 37, "fourth": null, "fourth_percent": 0}, "nominal_atomic_percent": {"Ge": 37.0, "Sb": 19.0, "Se": 44.0}, "method": "One cell of this glass, which learned potentials quenched from the melt and DFT then relaxed. One cell's values scatter about the glass's. The melts were cooled under a load, which was chosen to bring six trial glasses near their measured densities. So fast a quench leaves more disorder than a real glass has, and the composition may really crystallise or unmix. VASP then calculated the cells in r²SCAN+rVV10 at one k-point, without spin. A cell counts as relaxed if no force is over 0.15 eV/Å. A learned potential proposes how the ions follow a strain or a field, and directions in which it slides are pinned. That can leave one cell's modulus a fifth too high. The moduli are Voigt's averages, an upper bound. Neighbours are counted within 0.4 Å of the sum of their covalent radii but not across four-membered rings, and their means are over the atoms. The mean bond length averages each kind of bond's median. The formation energy is from the elements' crystals and molecules, whose runs had their own cutoff and k-meshes, with no correction. The electrons' responses are plain r²SCAN's. The spectrum is of independent electrons on a finer mesh, with the empty bands raised by HSE06's shift. Tauc's line is fitted where α is 100,000 to 400,000 per cm. The index is at 1550 nm, from that spectrum alone. The index leaves out the defects' absorption, below the Tauc gap or under 0.25 eV in r²SCAN. A nearly gapless cell's index can be a fifth from the others'.", "check_against_measurements": {"summary": "Against measurements on chalcogenide films and glasses, this method's mean error, and its root-mean-square error in a change, were: density 3% low and 4% (32 cases, and 1 with no value); Young's modulus 14% low and 20% (32 cases); index 7% high and 11% (18 cases); dielectric constant κ 4% high and 24% (8 cases, and 2 with no value); Tauc gap 22% low and 29% (27 cases). Over amorphous materials of all sorts, they were 1% high and 2% for 50 bond lengths, and 1% high and 13% for 53 coordination numbers. Between like materials the Tauc gap did no better than predicting no change. There were too few cases to judge dielectric constant κ. No formation energy or thermal conductivity was compared.", "properties": {"density": {"bar": "met", "least_change_taken_as_resolved": "10%"}, "Young's modulus": {"bar": "missed, with an error in a change of 20%, against a bar of 13% and 44% for predicting no change", "least_change_taken_as_resolved": "22%"}, "refractive index": {"bar": "missed, with an error in a change of 11%, against a bar of 3.5% and 22% for predicting no change", "least_change_taken_as_resolved": "13%"}, "mean bond length": {"bar": "missed, with an error in a change of 2.7% among films, against a bar of 2% and 22% for predicting no change", "least_change_taken_as_resolved": "4%"}, "mean coordination number": {"bar": "missed, with an error in a change of 13% (15% among films), against a bar of 10% and 69% for predicting no change", "least_change_taken_as_resolved": "17%"}}, "failed": {"Tauc gap, between like materials": "an error in a change of 29%, against a bar of 9% and 24% for predicting no change"}}, "atoms_in_the_cell": {"Ge": 36, "Sb": 18, "Se": 43}, "density_g_per_cm3": 4.99, "youngs_modulus_gpa": 28.271, "mean_coordination": 2.928, "mean_bond_length_angstrom": 2.53, "formation_energy_ev_per_atom": -0.08, "bulk_modulus_gpa": 21.967, "shear_modulus_gpa": 10.996, "failures": [], "structure_from_the_learned_potential": {"cubic_cell_side_angstrom": 13.925, "positions_angstrom": {"Ge": [[0.224, 10.776, 9.108], [3.546, 10.313, 5.898], [3.201, 9.074, 10.728], [7.224, 1.445, 13.714], [6.591, 11.582, 0.439], [0.436, 11.997, 1.098], [0.241, 0.945, 10.603], [2.42, 8.462, 3.652], [12.993, 8.197, 5.935], [12.408, 12.405, 9.529], [5.126, 9.364, 9.226], [4.588, 5.96, 4.0], [6.357, 8.199, 2.023], [7.557, 3.988, 4.175], [12.777, 1.87, 1.9], [11.166, 3.951, 8.972], [9.369, 12.081, 5.623], [0.181, 8.021, 13.752], [5.833, 10.807, 4.387], [12.223, 13.604, 11.725], [10.249, 1.782, 5.572], [8.66, 9.669, 13.582], [6.065, 13.856, 1.286], [13.074, 9.804, 12.369], [8.709, 1.915, 3.655], [11.078, 9.196, 4.608], [2.408, 11.355, 10.117], [12.919, 8.728, 2.771], [5.773, 7.64, 11.918], [8.901, 5.847, 13.077], [9.7, 3.867, 6.873], [0.651, 9.718, 6.967], [10.957, 3.127, 11.349], [12.306, 6.193, 7.178], [9.056, 2.356, 1.236], [7.024, 0.155, 3.5]], "Sb": [[1.969, 6.783, 10.119], [13.546, 4.138, 12.947], [2.917, 13.672, 3.467], [3.185, 0.424, 8.199], [8.421, 7.43, 9.365], [4.511, 2.894, 11.078], [7.711, 13.741, 11.642], [10.124, 9.285, 7.909], [4.201, 2.886, 5.887], [6.883, 1.938, 9.791], [5.915, 7.274, 7.79], [10.908, 11.285, 12.989], [12.942, 1.844, 5.314], [4.77, 5.868, 10.129], [2.798, 0.019, 11.011], [10.057, 4.813, 1.345], [7.226, 9.63, 10.866], [1.878, 6.092, 12.954]], "Se": [[8.115, 10.31, 6.615], [7.308, 4.205, 6.56], [6.648, 6.366, 13.712], [10.291, 0.889, 10.659], [2.607, 8.333, 7.014], [13.39, 0.365, 8.313], [1.384, 11.384, 5.437], [3.309, 5.311, 5.87], [11.006, 1.273, 0.392], [5.796, 0.36, 8.112], [11.96, 11.387, 1.402], [3.301, 6.689, 2.187], [5.176, 13.384, 4.935], [4.928, 10.51, 2.069], [2.942, 2.987, 8.223], [11.633, 11.468, 5.412], [6.117, 7.688, 4.579], [13.16, 3.943, 7.453], [0.716, 2.279, 0.487], [13.157, 0.043, 3.297], [2.153, 1.998, 4.506], [5.42, 3.879, 3.146], [3.975, 8.818, 12.971], [12.326, 7.122, 1.093], [0.63, 3.333, 10.703], [10.209, 11.431, 9.417], [8.469, 5.917, 3.066], [5.579, 3.139, 13.412], [11.541, 6.278, 9.423], [9.212, 0.115, 6.948], [13.325, 8.837, 10.215], [3.849, 0.765, 1.301], [8.769, 8.944, 1.941], [0.344, 7.074, 4.204], [10.412, 5.887, 5.786], [8.426, 12.153, 3.406], [12.375, 3.639, 3.432], [5.51, 12.133, 12.251], [0.731, 11.582, 12.572], [4.162, 11.324, 8.171], [8.712, 4.192, 11.341], [9.973, 7.807, 12.311], [1.156, 9.487, 1.604]]}}, "structure_relaxed_by_dft": {"cubic_cell_side_angstrom": 13.975, "positions_angstrom": {"Ge": [[0.219, 10.887, 9.15], [3.656, 10.357, 6.006], [3.198, 9.096, 10.822], [7.22, 1.421, 13.728], [6.582, 11.58, 0.379], [0.297, 12.039, 1.092], [0.233, 0.996, 10.65], [2.452, 8.52, 3.626], [13.024, 8.305, 6.024], [12.475, 12.544, 9.65], [5.165, 9.402, 9.321], [4.617, 6.024, 3.985], [6.234, 8.234, 1.889], [7.63, 4.041, 4.117], [12.89, 1.862, 1.882], [11.304, 3.847, 8.902], [9.369, 12.128, 5.7], [0.044, 8.048, 13.807], [5.994, 10.81, 4.347], [12.325, 13.702, 11.906], [10.292, 1.742, 5.511], [8.693, 9.789, 13.612], [6.097, 13.852, 1.276], [13.006, 9.845, 12.397], [8.697, 1.913, 3.628], [11.062, 9.225, 4.662], [2.41, 11.405, 10.2], [12.945, 8.668, 2.878], [5.785, 7.666, 12.076], [8.957, 5.778, 13.048], [9.805, 3.873, 6.804], [0.667, 9.827, 7.008], [11.022, 3.05, 11.329], [12.38, 6.239, 7.233], [9.091, 2.272, 1.202], [6.995, 0.143, 3.518]], "Sb": [[1.948, 6.785, 10.183], [13.543, 4.205, 12.972], [2.856, 13.75, 3.559], [3.141, 0.453, 8.186], [8.537, 7.517, 9.6], [4.588, 2.965, 11.015], [7.701, 13.695, 11.703], [10.16, 9.39, 8.019], [4.277, 2.945, 5.902], [6.971, 1.833, 9.804], [6.039, 7.338, 7.909], [10.898, 11.431, 13.036], [12.997, 1.81, 5.344], [4.782, 5.947, 10.19], [2.8, 0.036, 11.017], [10.165, 4.683, 1.226], [7.205, 9.723, 11.018], [1.802, 6.162, 13.022]], "Se": [[8.089, 10.394, 6.771], [7.434, 4.332, 6.502], [6.714, 6.233, 13.752], [10.292, 0.796, 10.83], [2.61, 8.415, 7.12], [13.313, 0.499, 8.377], [1.467, 11.425, 5.43], [3.418, 5.393, 5.924], [11.091, 1.148, 0.446], [5.76, 0.524, 7.965], [11.881, 11.419, 1.437], [3.211, 6.658, 2.206], [5.165, 13.389, 4.936], [4.944, 10.585, 2.058], [2.915, 3.023, 8.198], [11.642, 11.509, 5.44], [6.178, 7.758, 4.467], [13.327, 4.023, 7.403], [0.743, 2.371, 0.459], [13.539, 0.08, 3.283], [2.249, 2.135, 4.455], [5.477, 3.966, 3.102], [3.935, 8.847, 13.092], [12.345, 7.061, 1.188], [0.707, 3.395, 10.79], [10.267, 11.548, 9.481], [8.673, 5.874, 2.988], [5.463, 3.018, 13.415], [11.614, 6.182, 9.488], [9.176, 0.148, 6.952], [13.343, 8.909, 10.22], [3.804, 0.497, 1.263], [8.672, 8.918, 1.835], [0.377, 7.15, 4.321], [10.554, 5.909, 5.749], [8.42, 12.182, 3.462], [12.396, 3.583, 3.445], [5.428, 12.091, 12.269], [0.709, 11.545, 12.63], [4.255, 11.407, 8.309], [8.78, 4.18, 11.26], [9.971, 7.835, 12.373], [1.042, 9.512, 1.634]]}}, "run_times": ["melt and quench on a learned NEP in LAMMPS, and an anneal on PET-MAD-S 1.6, 6 runs (97 to 103 atoms): 877 to 1,572 s each on 4 vCPUs (AMD EPYC, Intel Xeon).", "r²SCAN+rVV10 relaxation in VASP, 6 runs (97 to 103 atoms): 334 to 1,064 s each on 16 vCPUs (AMD EPYC, Intel Xeon).", "r²SCAN response to a field in VASP, 4 runs (97 to 103 atoms): 1,670 to 3,244 s each on 16 vCPUs (AMD EPYC, Intel Xeon).", "r²SCAN+rVV10 elastic constants in VASP, 6 runs (97 to 103 atoms): 780 to 2,370 s each on 16 vCPUs (AMD EPYC, Intel Xeon).", "HSE06 levels in VASP, 4 runs (97 to 103 atoms): 118 to 219 s each on 16 vCPUs (AMD EPYC, Intel Xeon).", "r²SCAN optical spectrum in VASP, 4 runs (97 to 103 atoms): 357 to 563 s each on 16 vCPUs (Intel Xeon).", "r²SCAN+rVV10 force constants in VASP, 3 runs (97 to 103 atoms): 620 to 695 s each on 16 vCPUs (AMD EPYC, Intel Xeon)."]}